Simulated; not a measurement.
{"formula": "Ba3TlBr", "space_group": "P2_1/m", "property": "plasma frequency and Fermi velocity", "method": {"name": "r²SCAN+rVV10", "program": "The DFT code and BoltzTraP2 26.3.1", "known_error": "In our tests on 28 metals, its plasma frequencies missed the measured ones by 13% in the median and were mostly too high, most of all in the magnets Fe and FeSn, at 1.7 and 2.6 times the measured."}, "notes": ["BoltzTraP2 interpolated the bands from 350 irreducible k-points. The sums over the Fermi surface are at 300 K, without spin–orbit coupling. The plasma frequency is Drude's, unscreened. All electrons are taken to have one mean free path λ, which isn't calculated. Correlations that make electrons heavier are left out.", "These are the figures of the magnetic order that is given, and can change much with that order.", "The remaining notes are on the crystal's structure and ground state.", "r²SCAN+rVV10 can give a metal moments that are too large, or that the real one lacks, and can choose the wrong order."], "structure": {"cell": {"a": 9.679, "b": 4.781, "c": 9.733, "beta": 105.17}, "sites": [["Ba", "2e", 0.0633, 0.25, 0.2608], ["Ba", "2e", 0.3189, 0.25, 0.9771], ["Ba", "2e", 0.6129, 0.25, 0.3821], ["Tl", "2e", 0.6689, 0.25, 0.7596], ["Br", "2e", 0.1364, 0.25, 0.6255]], "relaxed_in": "r²SCAN+rVV10", "starting_structure": "a calculated one from the Alexandria database"}, "values": {"plasma_frequency_eV": 1.79, "rms_fermi_velocity_1e5_m_per_s": 3.21, "resistivity_times_mean_free_path_1e-16_ohm_m2": 53.3, "lowest_plasma_frequency_eV": 0.98, "highest_plasma_frequency_eV": 2.58, "resistivity_times_mean_free_path_along_best_axis_1e-16_ohm_m2": 28.0, "resistivity_times_mean_free_path_along_worst_axis_1e-16_ohm_m2": 142, "spin_polarisation_of_current_percent": 21}, "ground_state": {"method": "r²SCAN+rVV10", "program": "dft", "energy_above_hull_meV_per_atom": 12, "magnetic_order": "ferrimagnetic", "kind_of_order_is_decided_in_this_method": false}, "notes_on_the_results": {"notes": ["The plasma frequency is 2.58 eV along b, 1.41 at 3° from the normal to the ab plane and 0.98 at 3° from a, with a root mean square of 1.79.", "The resistivity times λ is 28.0 × 10⁻¹⁶ Ω m² along b, 74.2 at 6° from the normal to the ab plane and 142 at 6° from a, with a harmonic mean of 53.3.", "The mean plasma frequency is 1.39 eV for the majority spin and 1.12 eV for the minority spin, which add in squares. In these sums the two spins have 0.40 and 0.12 states per eV and atom, with root-mean-square velocities of 2.84 and 4.22 × 10⁵ m/s. With one relaxation time, the current's spin polarisation is 21%, in favour of the majority spin."]}, "run_times": {"this_property": ["r²SCAN+rVV10 single point with band energies, 5 runs (10 atoms, 210 k-points, spin-polarised): from 23 s (bands at 52 k-points) to 59 s (bands at 320 k-points) on 16 vCPUs (AMD EPYC), summing to 3.2 min.", "BoltzTraP2, band interpolation and Boltzmann transport, 3 runs (10 atoms, 11 bands): from 4 s (52 irreducible k-points) to 5 s (350 irreducible k-points) on 4 vCPUs (AMD EPYC), summing to 13 s.", "Together these used 53 vCPU-minutes."]}}